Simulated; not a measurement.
{"formula": "Na2CeMnCl8", "space_group": "P2/m", "property": "electric field gradients and quadrupole couplings", "method": {"name": "r²SCAN+U+rVV10 (U = 1.7 eV on Mn)", "program": "dft", "known_error": "In our tests on 74 crystals, none a known magnet or with a U, 83 quadrupole couplings lay typically 10% from the measured ones, but small ones can be far off, and in four salts with nearly degenerate d orbitals Fe's Mössbauer splittings were mostly 1.6 to 3 times too large."}, "notes": ["The gradients are for atoms at rest. Vzz is the tensor's principal value of largest size. A coupling is the size of eQVzz/h, for the isotope's tabulated quadrupole moment Q (Stone, IAEA, INDC(NDS)-0833, 2021). A site's number counts its element's sites in the structure's order.", "Spin–orbit coupling is left out, which can move the gradients at and beside Ce. In our tests it moved some heavy elements' by next to nothing, and Bi's in Bi₂Se₃ by over half.", "The gradients are those of the magnetic state, whose order, uneven filling of the orbitals or slight distortion can give a site a gradient or an asymmetry that the structure's symmetry forbids. Where it makes a site's atoms differ, the largest is given. An NQR line leaves out the hyperfine field of that order, which would split it.", "The remaining notes are on the crystal's structure and ground state.", "In our tests on five chlorides and bromides, the gap in r²SCAN with a U was up to 1.5 eV too narrow.", "r²SCAN+U+rVV10 can choose the wrong magnetic order, or give one to a crystal that really has none."], "caution": "The crystal's structure or ground state is in some doubt; see the notes after the results.", "values": {"sites": {"Na": {"Vzz_1e21_V_per_m2": 0.59, "asymmetry": 0.43, "isotope": "23Na", "quadrupole_coupling_size_MHz": 1.48, "highest_NQR_line_MHz": 0.761}, "Ce": {"Vzz_1e21_V_per_m2": null}, "Mn": {"Vzz_1e21_V_per_m2": -7.23, "asymmetry": 0.25, "isotope": "55Mn", "quadrupole_coupling_size_MHz": 57.7, "highest_NQR_line_MHz": 17.1}, "Cl1": {"Vzz_1e21_V_per_m2": 4.44, "asymmetry": 0.25, "Vzz_axis": "towards a neighbouring Ce", "isotope": "35Cl", "quadrupole_coupling_size_MHz": 8.77, "highest_NQR_line_MHz": 4.43}, "Cl2": {"Vzz_1e21_V_per_m2": 9.22, "asymmetry": 0.26, "Vzz_axis": "towards a neighbouring Mn", "isotope": "35Cl", "quadrupole_coupling_size_MHz": 18.2, "highest_NQR_line_MHz": 9.21}, "Cl3": {"Vzz_1e21_V_per_m2": -6.05, "asymmetry": 0.2, "Vzz_axis": "at 87° to its shortest bond (to Ce)", "isotope": "35Cl", "quadrupole_coupling_size_MHz": 11.9, "highest_NQR_line_MHz": 6.01}}}, "structure": {"cell": {"a": 6.083, "b": 7.981, "c": 6.39, "beta": 93.16}, "sites": [["Na", "2i", 0, 0.2682, 0], ["Ce", "1g", 0.5, 0, 0.5], ["Mn", "1h", 0.5, 0.5, 0.5], ["Cl", "2m", 0.2435, 0, 0.1601], ["Cl", "2n", 0.2609, 0.5, 0.1908], ["Cl", "4o", 0.2691, 0.2498, 0.6523]], "relaxed_in": "r²SCAN+U+rVV10 (U = 1.7 eV on Mn)", "starting_structure": "a calculated one from the Alexandria database"}, "ground_state": {"method": "r²SCAN+U+rVV10", "program": "dft", "energy_above_hull_meV_per_atom": 37, "magnetic_order": "ferromagnetic", "kind_of_order_is_decided_in_this_method": false}, "notes_on_the_results": {"notes": ["In 10²¹ V/m², Vzz comes out as +7.94 (asymmetry 0.00) at Ce. That isn't given as a value, since the f shell may be partly filled, and this calculation can't be relied on for which of its orbitals are filled.", "By Löwdin's projections, Cl1's p orbital along the axis of Vzz holds 1.74 electrons, and the two across it 1.86 each on average; Cl2's p orbital along the axis of Vzz holds 1.82 electrons, and the two across it 1.95 each on average; Cl3's p orbital along the axis of Vzz holds 1.88 electrons, and the two across it 1.79 each on average. These counts move charge from anions to cations, so they compare only between sites with like neighbours, and to about 0.03 electron. In our tests an imbalance of under 0.2 electron followed the gradient poorly.", "The remaining notes are on the crystal's structure and ground state.", "The magnetic order is undecided, since the lowest states are too close to rank with confidence.", "The electrons with a U may settle in several states, and this is the lowest that a search found in this cell."]}, "run_times": {"this_property": ["r²SCAN+U+rVV10 single point with electric field gradients (12 atoms, 128 k-points, spin-polarised): 28 s on 16 vCPUs (Intel Xeon).", "r²SCAN+U+rVV10 single point (12 atoms, 128 k-points, spin-polarised): 46 s on 16 vCPUs (Intel Xeon).", "Together these used 20 vCPU-minutes."]}}